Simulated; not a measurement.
{"formula": "MgV4O8", "space_group": "Pm", "property": "refractive index and optical absorption", "method": {"name": "r²SCAN+U by independent particles, moved to HSE06's gap, without excitons, local fields, phonons or spin–orbit coupling", "program": "dft", "known_error": "We have no test on magnets, and in our tests on 54 other crystals with direct gaps over 1.2 eV, it missed the refractive index measured below the gap by 3% on average."}, "notes": ["HSE06 can hold up moments and open a false gap in a compound that is really a metal, as many with one d electron or a mixed valence are.", "The onsets share the error of HSE06's gap. In our tests on seven magnetic oxides of Ti or V, HSE06's gap was 0.9 to 2.2 eV wider than the measured one.", "Coordinates of k are in the reciprocal axes of the conventional cell.", "The remaining notes are on the crystal's structure and ground state.", "In our tests on oxides, the gap in r²SCAN with a U missed measured ones by 0.5 eV on average, and was about as often too wide as too narrow.", "r²SCAN+U can choose the wrong magnetic order, or give one to a crystal that really has none."], "caution": "Some of these results are doubtful; see the notes after them.", "structure": {"cell": {"a": 5.079, "b": 3.005, "c": 9.021, "beta": 89.36}, "sites": [["Mg", "1a", 0, 0, 0], ["V", "1a", 0.0001, 0, 0.3075], ["V", "1a", 0.6039, 0, 0.7773], ["V", "1b", 0.1146, 0.5, 0.5756], ["V", "1b", 0.5065, 0.5, 0.08], ["O", "1a", 0.2525, 0, 0.4465], ["O", "1a", 0.3714, 0, 0.9533], ["O", "1a", 0.71, 0, 0.1727], ["O", "1a", 0.9385, 0, 0.6717], ["O", "1b", 0.1506, 0.5, 0.1717], ["O", "1b", 0.4157, 0.5, 0.6862], ["O", "1b", 0.7829, 0.5, 0.9134], ["O", "1b", 0.8606, 0.5, 0.4178]], "relaxed_in": "r²SCAN+U (U = 1 eV on V)", "starting_structure": "a calculated one from the Materials Project"}, "values": {"refractive_index_at_long_wavelengths": 2.58, "electronic_permittivity": 6.64, "refractive_index_at_589_nm": 2.99, "refractive_index_at_589_nm_by_polarisation": {"at 18° from a": 2.54, "along b": 2.71, "at 17° from c": 3.65}, "birefringence_at_long_wavelengths": 0.549, "birefringence_at_589_nm": 1.111, "abbe_number": null, "onset_of_direct_absorption_at_1_per_μm_eV": 1.48, "onset_above_band_gap_eV": 0.09, "onset_of_direct_absorption_at_10_per_μm_eV": 1.83, "direct_absorption_at_589_nm_per_μm": 30, "efficiency_of_an_ideal_solar_cell_0.5_μm_thick_by_direct_absorption_percent": 29.4}, "ground_state": {"method": "r²SCAN+U", "program": "dft", "energy_above_hull_meV_per_atom": 81, "magnetic_order": "ferromagnetic"}, "notes_on_the_results": {"notes": ["Every transition is moved up by 1.11 eV, which makes the least direct gap 1.47 eV, as in HSE06. The band gap in HSE06 is 1.38 eV, and without phonons nothing is absorbed between the two.", "The transition across r²SCAN+U's least direct gap, at a point near k = (0, 0.29, 0.03), is weak: its Kane energy 2|p|²/m is 0.04 eV, as a mean over polarisations. No transition at that point up to 3.0 eV higher has a mean Kane energy of 1 eV.", "The polarisations' onsets lie close together: their spread, from where one reaches 1 per μm to where all do, is 0.06 eV.", "Up to 8 eV, the mean ε₂, smoothed, has peaks of 7.2 at 2.1 eV and 4.8 at 5.8 eV.", "Light of 589 nm lies above the direct gap, so the index there is the real part of a complex one, which we haven't tested and which can change fast with the wavelength. The mean index doesn't rise from 656 nm to 486, where it is 3.23 and 1.98, so it has no Abbe number.", "Sunlight (AM1.5G) offers 33.5 mA/cm² above the band gap of 1.38 eV, of which a film 500 nm thick on a mirror, with no reflection at its front, absorbs 29.4 by direct transitions. With only the radiative loss of a perfect absorber with that gap, a film's efficiency would be 29.4%. That is as uncertain as the absorption near the edge.", "The shift exceeds the gap that it corrects, so the strength of the absorption near the edge is uncertain. Where that absorption is strong, the index is uncertain too, even at long wavelengths. In a magnet one shift for all transitions is crude, and those within an ion's own shell, which colour many such crystals, are missing.", "The remaining notes are on the crystal's structure and ground state.", "Another structure of this formula, one from the Materials Project in space group C2/m, lies 14 meV per atom below the crystal."]}, "run_times": {"this_property": ["HSE06 single point with band energies (13 atoms, 48 k-points, bands at 4 k-points, spin-polarised): 70 s on 16 vCPUs (AMD EPYC).", "r²SCAN+U single point with independent-particle optics, 2 runs (13 atoms, 256 k-points, spin-polarised): 1.9 min (1 k-point for the optics, 36 empty bands) and 7.0 min (54 empty bands) on 16 vCPUs (AMD EPYC).", "Together these used 2.7 vCPU-hours."]}}